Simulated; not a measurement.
{"formula": "Sc2V2O7", "space_group": "Fd-3m", "property": "phonon spectrum", "method": {"name": "harmonic phonons by finite displacements in r²SCAN+U", "program": "Our DFT code for the forces and phonopy 4.13 for the interpolation, with our own scripts for the force constants and sums", "known_error": "In our tests of r²SCAN, 11 of 136 crystals with a measured structure had an imaginary mode, and in 7 crystals whose lowest mode was at 20i to 73i cm⁻¹, VASP's lay within 9 cm⁻¹ of it."}, "notes": ["The force constants are from frozen waves at 3 distinct wavevectors, on a superlattice that is at least 13 Å across.", "The LO–TO splitting is from Born charges and ε∞ found by perturbation theory in our DFT code with PBEsol+U, on the crystal as relaxed in PBEsol+U, with a U of 2.4 eV on V, so the longitudinal modes and the highest frequency are less sure than the rest.", "The zone's boundary is listed only where a wave doubles the cell.", "The dispersion's lines are in the reciprocal axes of the conventional cell, and run from Γ up to the wave that doubles the primitive cell. A point with * is interpolated, which is least sure for the lowest branches, and can make a real mode imaginary. At ζ = 0 the longitudinal modes have their shift for that direction.", "A negative frequency is an imaginary one.", "The remaining notes are on the crystal's structure and ground state.", "r²SCAN+U can choose the wrong magnetic order, or give one to a crystal that really has none.", "A U can give moments to a compound with one d electron that really has none, as it does the metal SrVO₃, and VO₂, whose ions really pair."], "caution": "Some of these results are doubtful; see the notes after them.", "values": {"has_imaginary_modes": true, "most_imaginary_frequency_cm-1": -77, "most_imaginary_at": "Γ", "highest_frequency_cm-1": 834, "optical_frequencies_at_gamma_cm-1": [-77, -77, -77, -28, -28, -28, 88, 88, 88, 92, 92, 115, 115, 115, 192, 192, 200, 200, 200, 210, 210, 210, 278, 278, 278, 294, 294, 294, 301, 301, 301, 312, 329, 329, 389, 389, 389, 405, 428, 428, 428, 439, 439, 439, 502, 516, 516, 516, 526, 528, 528, 567, 567, 567, 589, 589, 589, 670, 670, 670, 809, 809, 809], "frequencies_at_zone_boundary_cm-1": {"L": [-75, -18, -18, 43, 43, 44, 44, 95, 95, 114, 124, 143, 143, 150, 150, 176, 181, 181, 209, 214, 214, 228, 232, 235, 235, 269, 269, 272, 272, 284, 301, 306, 342, 342, 352, 352, 360, 364, 364, 384, 393, 404, 419, 419, 431, 431, 466, 466, 471, 484, 484, 489, 521, 581, 590, 590, 602, 602, 622, 642, 642, 667, 718, 818, 818, 822], "X": [-51, -51, -39, -39, 24, 24, 67, 67, 84, 84, 121, 121, 162, 162, 176, 176, 181, 181, 189, 189, 221, 221, 226, 226, 251, 251, 267, 267, 291, 291, 317, 317, 326, 326, 338, 338, 358, 358, 407, 407, 414, 414, 418, 418, 426, 426, 432, 432, 467, 467, 489, 489, 560, 560, 576, 576, 606, 606, 623, 623, 658, 658, 770, 770, 830, 830]}, "dispersion_cm-1": {"(ζ, 0, 0)": {"ζ = 0": [-77, -77, -77, -28, -28, 0, 0, 0, 84, 88, 88, 92, 92, 115, 115, 115, 173, 192, 192, 200, 200, 210, 210, 210, 230, 278, 278, 294, 294, 294, 301, 301, 301, 312, 325, 329, 329, 389, 389, 405, 428, 428, 428, 429, 439, 439, 502, 516, 516, 516, 526, 528, 528, 566, 567, 567, 567, 589, 589, 670, 670, 670, 719, 809, 809, 809], "ζ = 1/2*": [-65, -62, -62, 20, 20, 65, 65, 77, 94, 94, 106, 110, 142, 144, 157, 157, 177, 183, 183, 185, 185, 197, 197, 252, 262, 264, 268, 268, 285, 285, 294, 316, 316, 318, 344, 357, 362, 368, 368, 391, 414, 414, 421, 428, 433, 433, 464, 484, 487, 502, 502, 503, 540, 561, 561, 595, 602, 602, 608, 639, 664, 664, 737, 798, 820, 820], "ζ = 1": [-51, -51, -39, -39, 24, 24, 67, 67, 84, 84, 121, 121, 162, 162, 176, 176, 181, 181, 189, 189, 221, 221, 226, 226, 251, 251, 267, 267, 291, 291, 317, 317, 326, 326, 338, 338, 358, 358, 407, 407, 414, 414, 418, 418, 426, 426, 432, 432, 467, 467, 489, 489, 560, 560, 576, 576, 606, 606, 623, 623, 658, 658, 770, 770, 830, 830]}, "(ζ, ζ, 0)": {"ζ = 0": [-77, -77, -77, -28, -28, 0, 0, 0, 84, 88, 88, 92, 92, 115, 115, 115, 173, 192, 192, 200, 200, 210, 210, 210, 230, 278, 278, 294, 294, 294, 301, 301, 301, 312, 325, 329, 329, 389, 389, 405, 428, 428, 428, 429, 439, 439, 502, 516, 516, 516, 526, 528, 528, 566, 567, 567, 567, 589, 589, 670, 670, 670, 719, 809, 809, 809], "ζ = 1/2*": [-69, -48, -38, 25, 30, 54, 86, 92, 96, 101, 101, 140, 146, 154, 164, 168, 180, 181, 197, 206, 208, 214, 222, 239, 246, 253, 269, 272, 283, 283, 295, 317, 332, 341, 342, 349, 355, 378, 381, 385, 395, 404, 421, 423, 424, 446, 446, 466, 470, 481, 488, 503, 528, 564, 589, 593, 596, 612, 620, 632, 651, 658, 736, 801, 819, 831], "ζ = 1": [-51, -51, -39, -39, 24, 24, 67, 67, 84, 84, 121, 121, 162, 162, 176, 176, 181, 181, 189, 189, 221, 221, 226, 226, 251, 251, 267, 267, 291, 291, 317, 317, 326, 326, 338, 338, 358, 358, 407, 407, 414, 414, 418, 418, 426, 426, 432, 432, 467, 467, 489, 489, 560, 560, 576, 576, 606, 606, 623, 623, 658, 658, 770, 770, 830, 830]}, "(ζ, ζ, ζ)": {"ζ = 0": [-77, -77, -77, -28, -28, 0, 0, 0, 84, 88, 88, 92, 92, 115, 115, 115, 173, 192, 192, 200, 200, 210, 210, 210, 230, 278, 278, 294, 294, 294, 301, 301, 301, 312, 325, 329, 329, 389, 389, 405, 428, 428, 428, 429, 439, 439, 502, 516, 516, 516, 526, 528, 528, 566, 567, 567, 567, 589, 589, 670, 670, 670, 719, 809, 809, 809], "ζ = 1/4*": [-76, -57, -57, -12, -12, 78, 78, 87, 87, 100, 115, 117, 117, 137, 147, 147, 170, 170, 190, 193, 199, 199, 217, 217, 257, 272, 275, 275, 283, 283, 304, 316, 322, 322, 334, 345, 345, 383, 383, 393, 409, 419, 419, 431, 434, 434, 479, 488, 488, 506, 508, 508, 519, 569, 580, 580, 596, 596, 604, 656, 656, 669, 719, 814, 814, 815], "ζ = 1/2": [-75, -18, -18, 43, 43, 44, 44, 95, 95, 114, 124, 143, 143, 150, 150, 176, 181, 181, 209, 214, 214, 228, 232, 235, 235, 269, 269, 272, 272, 284, 301, 306, 342, 342, 352, 352, 360, 364, 364, 384, 393, 404, 419, 419, 431, 431, 466, 466, 471, 484, 484, 489, 521, 581, 590, 590, 602, 602, 622, 642, 642, 667, 718, 818, 818, 822]}}, "density_of_states": {"bin_width_cm-1": 50, "percent_of_modes": [3, 6, 6, 9, 8, 9, 7, 8, 8, 8, 2, 5, 6, 2, 1, 1, 4], "percent_imaginary": 5.2}, "mean_frequency_cm-1": null, "zero_point_energy_meV_per_atom": null, "vibrational_entropy_J_per_K_mol_atoms": null, "isochoric_heat_capacity_J_per_K_mol_atoms": null}, "structure": {"origin_choice": 2, "cell": {"a": 9.694}, "sites": [["Sc", "16c", 0, 0, 0], ["V", "16d", 0.5, 0.5, 0.5], ["O", "8a", 0.125, 0.125, 0.125], ["O", "48f", 0.4128, 0.125, 0.125]], "relaxed_in": "r²SCAN+U (U = 1 eV on V)", "starting_structure": "a calculated one from the Alexandria database"}, "ground_state": {"method": "r²SCAN+U", "program": "our DFT code", "energy_above_hull_meV_per_atom": 56, "magnetic_order": "ferromagnetic"}, "notes_on_the_results": {"notes": ["There are imaginary modes at 3 of the 3 wavevectors that were calculated. The lowest calculated mode is 77i cm⁻¹ at Γ. It has 96% of its kinetic energy on Sc. Sc moves furthest. So the crystal would distort at 0 K, unless zero-point motion prevents it. Heat can make such a structure stable, which harmonic phonons can't show.", "The optical frequencies at Γ are without the shift of the longitudinal modes, which takes none above the highest.", "The sums over the modes don't count as values, since they need every mode to be real. With every imaginary mode, which is 5.2% of all, taken as a real one of the same size, the sums over the zone give a mean frequency of 345 cm⁻¹, a zero-point energy of 64.2 meV per atom, and at 298 K an entropy of 22.4 and a heat capacity of 19.3 J/(K·mol of atoms). The lowest gap in the spectrum runs from 670 to 718 cm⁻¹.", "The forces are those of its calculated ferromagnetic order at 0 K.", "The remaining notes are on the crystal's structure and ground state.", "Another structure of this formula, one from the Materials Project in space group C2/m, lies 38 meV per atom below the crystal.", "The gap depends on the magnetic order: on the k-points of the final runs in r²SCAN+U, an order with opposed spins at +5.1 meV per V has a gap about 0.4 eV wider than the given order's."]}, "run_times": {"this_property": ["Our DFT code, r²SCAN+U single point (22 atoms, 6×6×6 k-mesh, spin-polarised): 25 s on 4 vCPUs (AMD EPYC).", "Our DFT code, r²SCAN+U single point, 19 runs (spin-polarised): from 73 s (22 atoms, 6×6×6 k-mesh) to 7.1 min (44 atoms, 108 k-points) on 16 vCPUs (AMD EPYC), summing to 67 min.", "Our DFT code, PBEsol+U single point, 5 runs (22 atoms, spin-polarised): from 8 s (3×3×3 k-mesh, light settings) to 16 s (6×6×6 k-mesh) on 4 vCPUs (AMD EPYC), summing to 54 s.", "Our DFT code, PBEsol+U search for the lowest filling of the orbitals, 2 runs (22 atoms, 16 k-points, spin-polarised, light settings): 5 to 40 s each on 4 vCPUs (AMD EPYC).", "Our DFT code, PBEsol+U relaxation (22 atoms, 5×5×5 k-mesh, spin-polarised, 5 steps): 10 s on 16 vCPUs (AMD EPYC).", "Our DFT code, PBEsol+U single point with band energies (22 atoms, 6×6×6 k-mesh, bands at 29 k-points, spin-polarised): 10 s on 16 vCPUs (AMD EPYC).", "Our DFT code, PBEsol+U single point with band energies (22 atoms, 6×6×6 k-mesh, bands at 5 k-points, spin-polarised): 16 s on 4 vCPUs (AMD EPYC).", "Our DFT code, PBEsol+U DFPT permittivity and Born charges with their ground state (22 atoms, 5×5×5 k-mesh, 6×6×6 k-mesh for the field's response in a reduced basis, spin-polarised): 2.0 min on 16 vCPUs (AMD EPYC).", "phonopy, phonon spectrum and thermal properties from given force constants (22 atoms): 6 s on 4 vCPUs (AMD EPYC).", "phonopy, phonon density of states from given force constants (22 atoms): 4 s on 4 vCPUs (AMD EPYC).", "phonopy, phonon dispersion from given force constants (22 atoms): 3 s on 4 vCPUs (AMD EPYC).", "Together these used 19 vCPU-hours."]}}